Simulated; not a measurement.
{"formula": "LaWO4F", "space_group": "C2/m", "property": "band gap", "method": {"name": "HSE06, without phonons or spin–orbit coupling, but for the values that name the coupling", "program": "dft"}, "notes": ["The change that spin–orbit coupling makes to the gap is from HSE06 made self-consistent with it.", "Coordinates of k are in the reciprocal axes of the conventional cell."], "structure": {"cell": {"a": 9.997, "b": 7.692, "c": 7.184, "beta": 107.94}, "sites": [["La", "4i", 0.2053, 0, 0.1123], ["W", "4i", 0.3501, 0, 0.7256], ["O", "4i", 0.2679, 0, 0.4708], ["O", "4i", 0.4655, 0, 0.2207], ["O", "8j", 0.2041, 0.3187, 0.1585], ["F", "4i", 0.0137, 0, 0.8259]], "relaxed_in": "r²SCAN", "starting_structure": "a calculated one from the Alexandria database"}, "values": {"band_gap_eV": 5.98, "gap_type": "indirect", "valence_top_at": "Γ", "conduction_bottom_at": "zone-boundary point k = (0, 0, 0.5)", "least_direct_gap_eV": 6.07, "least_direct_gap_at": "zone-boundary point k = (0, 0, 0.5)", "band_gap_with_spin_orbit_eV": 5.97, "least_direct_gap_with_spin_orbit_eV": 6.05}, "ground_state": {"method": "r²SCAN", "program": "dft", "energy_above_hull_meV_per_atom": 39, "band_gap_eV": 4.87, "band_gap_with_spin_orbit_eV": 4.86, "magnetic_order": "none"}, "notes_on_the_results": {"on_the_method": {"known_error": "In our tests on 35 oxides of early transition metals to which it gave over 4 eV, HSE06's gap was always wider than the measured one, mostly an edge of absorption, by 1.0 eV on average."}}, "run_times": {"this_property": ["HSE06 single point with band energies (14 atoms, 3×3×3 k-mesh, bands at 5 k-points): 13 s on 16 vCPUs (AMD EPYC).", "HSE06 single point (14 atoms, 18 k-points): 7 s on 16 vCPUs (AMD EPYC).", "HSE06+SOC single point (14 atoms, 18 k-points): 35 s on 16 vCPUs (AMD EPYC).", "Together these used 15 vCPU-minutes."]}}